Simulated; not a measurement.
{"formula": "CuFe2(PO4)3", "space_group": "R-3c", "property": "refractive index and optical absorption", "method": {"name": "r²SCAN+U by independent particles, moved to HSE06's gap, without excitons, local fields, phonons or spin–orbit coupling", "program": "dft", "known_error": "We have no test on magnets, and in our tests on 54 other crystals with direct gaps over 1.2 eV, it missed the refractive index measured below the gap by 3% on average."}, "notes": ["HSE06 can hold up moments and open a false gap in a compound that is really a metal, as many with one d electron or a mixed valence are.", "The onsets share the error of HSE06's gap. In our tests on 44 magnetic insulators of 3d metals, HSE06 missed the measured gap, mostly an edge of absorption, by 0.7 eV on average, and was usually too wide.", "Coordinates of k are in the reciprocal axes of the conventional cell.", "The remaining notes are on the crystal's structure and ground state.", "r²SCAN binds monovalent Cu in oxides too weakly against divalent Cu and the metal, by about 0.1 eV for each Cu atom in our test against measurement. So it makes Cu₂O unstable against CuO and Cu, though the real one is stable.", "r²SCAN+U can choose the wrong magnetic order, or give one to a crystal that really has none."], "caution": "Some of these results are doubtful; see the notes after them.", "values": {"refractive_index_at_long_wavelengths": 2.71, "electronic_permittivity": 7.35, "refractive_index_at_589_nm": 1.23, "refractive_index_at_589_nm_by_polarisation": {"across c": 1.16, "along c": 1.35}, "birefringence_at_long_wavelengths": 0.241, "birefringence_at_589_nm": 0.195, "abbe_number": null, "onset_of_direct_absorption_at_1_per_μm_eV": 1.09, "onset_above_band_gap_eV": 0.0, "onset_of_direct_absorption_at_10_per_μm_eV": 1.15, "direct_absorption_at_589_nm_per_μm": 18, "efficiency_of_an_ideal_solar_cell_0.5_μm_thick_by_direct_absorption_percent": 32.5}, "structure": {"cell": {"a": 8.536, "c": 20.286}, "sites": [["Cu", "6b", 0, 0, 0], ["Fe", "12c", 0, 0, 0.1449], ["P", "18e", 0.2974, 0, 0.25], ["O", "36f", 0.0115, 0.2041, 0.3116], ["O", "36f", 0.013, 0.1778, 0.9266]], "relaxed_in": "r²SCAN+U (U = 2.5 eV on Fe)", "starting_structure": "a calculated one from the Materials Project"}, "ground_state": {"method": "r²SCAN+U", "program": "dft", "energy_above_hull_meV_per_atom": 68, "magnetic_order": "antiferromagnetic"}, "notes_on_the_results": {"notes": ["Every transition is moved up by 0.66 eV, which makes the least direct gap 1.09 eV, as in HSE06. That is also its band gap.", "The transition across r²SCAN+U's least direct gap, at the zone-boundary point k = (0.5, 0, 0.5), is weak: its Kane energy 2|p|²/m is 0.10 eV, as a mean over polarisations (0.01 across c and 0.29 along c). No transition at that point up to 3.0 eV higher has a mean Kane energy of 1 eV. But absorption is strong just above that gap, so the transition across the least direct gap doesn't describe the edge.", "The polarisations' onsets lie close together: their spread, from where one reaches 1 per μm to where all do, is 0.04 eV.", "Up to 8 eV, the mean ε₂, smoothed by 0.1 eV, has 6 peaks, of which the lowest in energy and the most prominent are 15 at 1.3 eV, 2.8 at 2.8 eV, 2.6 at 4.1 eV and 2.2 at 5.2 eV.", "Light of 589 nm lies above the direct gap, so the index there is the real part of a complex one, which we haven't tested and which can change fast with the wavelength. The mean index rises by 0.5127 from 656 to 486 nm, for an Abbe number of 0.4, which doesn't count, since the crystal absorbs at or near those wavelengths.", "Sunlight (AM1.5G) offers 44.5 mA/cm² above the band gap of 1.09 eV, of which a film 500 nm thick on a mirror, with no reflection at its front, absorbs 44.4. With only the radiative loss of a perfect absorber with that gap, a film's efficiency would be 32.5%. That is as uncertain as the absorption near the edge.", "The shift exceeds the gap that it corrects, so the strength of the absorption near the edge is uncertain. Where that absorption is strong, the index is uncertain too, even at long wavelengths. In a magnet one shift for all transitions is crude, and those within an ion's own shell, which colour many such crystals, are missing.", "The remaining notes are on the crystal's structure and ground state.", "The crystal has moments on Cu, which has no U, and in our tests on such compounds the gap in r²SCAN+U was typically a third of HSE06's."]}, "run_times": {"this_property": ["HSE06 single point with band energies (36 atoms, 16 k-points, bands at 4 k-points, spin-polarised): 83 s on 16 vCPUs (AMD EPYC).", "r²SCAN+U single point with independent-particle optics (36 atoms, 98 k-points, 255 bands, k·p interpolation between the k-points, spin-polarised): 97 s on 16 vCPUs (AMD EPYC).", "r²SCAN+U single point with independent-particle optics (36 atoms, 98 k-points, 1 k-point for the optics, 61 empty bands, spin-polarised): 62 s on 16 vCPUs (AMD EPYC).", "Together these used 65 vCPU-minutes."]}}